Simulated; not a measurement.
{"series": "Core levels after a step on several surfaces: first ZrCl₄ binds at X–H and loses Cl as HCl; and in this step the grafted group loses Cl as HCl to another X–H", "what_changes": "the surface", "about": "These values are gathered from the members' own records, and the series may have further members that aren't given here. A pair of members is compared in the methods that have both. The methods disagree on it if two put it in opposite orders, each by more than any stated margin, and it's otherwise too close to tell if one is within that margin. Signs are counted likewise. A percentage is null where the mean size is within the margin. Agreement between methods doesn't show that they're right.", "quantities": [{"quantity": "Zr 3d5/2 binding energy from the clean face's vacuum level, in eV", "methods_and_checks": ["Plane-wave PAW DFT in VASP 6.6.1, as the difference of total energies with and without a core hole, corrected on a surface for the hole's periodic images. Each functional takes the same structure, which r²SCAN+rVV10 in our DFT code relaxed, mostly from a learned potential's proposal. Each element's binding energies are tied to one measured line, so the functionals' agreement on their size shows little, and it's their changes between members that test them. The runs have a frozen core, and on our test molecules r²SCAN's 2p shifts of Al, Si, P and S were on average 6 to 7% larger than all-electron PySCF's, by up to 0.6 eV, and some metals' were off by as large a share or more. A small shift whose initial- and final-state parts nearly cancel can be off by a larger one. A member with unlike atoms of an element gives the sort that its note names. Unless the quantity names an element, that atom can be of another element from one member to the next, as the one that binds comes first. Outside metals each face has its own zero, its vacuum level, so a change of binding energy between faces includes that of their potentials, and spectra wouldn't show it as it stands. Members can differ in their site and coverage, and their own records have the known errors."], "members": [{"member": "amorphous InGaZnO₄ with 6.9 OH per nm²", "note": "3d5/2 of Zr in Cl2Zr, bonded to 2 Cl, and to 3 O of the surface; its sort is unchecked against measurements", "r²SCAN": 185.88, "HSE06": 185.91, "PBEsol": 185.54}, {"member": "amorphous SiO₂ with 4.1 OH per nm²", "note": "3d5/2 of Zr in Cl2Zr, bonded to 2 Cl, and to 2 O of the surface; its sort is unchecked against measurements", "r²SCAN": 188.57, "HSE06": 188.62, "PBEsol": 188.17}, {"member": "hydroxylated α-Al₂O₃(0001), with 15.3 bridging OH per nm²", "note": "3d5/2 of Zr in Cl2Zr, bonded to 2 Cl, and to 3 O of the surface; its own record has a doubt; its sort is unchecked against measurements", "r²SCAN": 185.93, "HSE06": 185.95, "PBEsol": 185.55}, {"member": "α-cristobalite SiO₂(101) with 4.9 single silanols per nm²", "note": "3d5/2 of Zr in Cl2Zr, bonded to 2 Cl, and to 2 O of the surface; its sort is unchecked against measurements", "r²SCAN": 188.51, "HSE06": 188.57, "PBEsol": 188.11}], "agreement": {"margin": 0.1, "all methods": {"on_each_member's_sign": {"agree": 4, "disagree": 0}, "on_each_pair's_order": {"agree": 4, "disagree": 0, "too_close_to_tell": 2}}, "HSE06 against r²SCAN": {"on_each_member's_sign": {"agree": 4, "disagree": 0}, "on_each_pair's_order": {"agree": 4, "disagree": 0, "too_close_to_tell": 2}, "mean_difference": 0.04, "mean_absolute_difference_as_percent_of_the_mean_size": 0.0, "mean_absolute_difference_in_changes_between_members_as_percent_of_their_mean_size": 1.3}, "PBEsol against r²SCAN": {"on_each_member's_sign": {"agree": 4, "disagree": 0}, "on_each_pair's_order": {"agree": 4, "disagree": 0, "too_close_to_tell": 2}, "mean_difference": -0.38, "mean_absolute_difference_as_percent_of_the_mean_size": 0.2, "mean_absolute_difference_in_changes_between_members_as_percent_of_their_mean_size": 1.9}}}, {"quantity": "Cl 2p3/2 binding energy from the clean face's vacuum level, in eV", "methods_and_checks": ["Plane-wave PAW DFT in VASP 6.6.1, as the difference of total energies with and without a core hole, corrected on a surface for the hole's periodic images. Each functional takes the same structure, which r²SCAN+rVV10 in our DFT code relaxed, mostly from a learned potential's proposal. Each element's binding energies are tied to one measured line, so the functionals' agreement on their size shows little, and it's their changes between members that test them. The runs have a frozen core, and on our test molecules r²SCAN's 2p shifts of Al, Si, P and S were on average 6 to 7% larger than all-electron PySCF's, by up to 0.6 eV, and some metals' were off by as large a share or more. A small shift whose initial- and final-state parts nearly cancel can be off by a larger one. A member with unlike atoms of an element gives the sort that its note names. Unless the quantity names an element, that atom can be of another element from one member to the next, as the one that binds comes first. Outside metals each face has its own zero, its vacuum level, so a change of binding energy between faces includes that of their potentials, and spectra wouldn't show it as it stands. Members can differ in their site and coverage, and their own records have the known errors."], "members": [{"member": "amorphous InGaZnO₄ with 6.9 OH per nm²", "note": "2p3/2 of Cl in Cl2Zr, bonded to Zr, and to Ga of the surface; its sort is unchecked against measurements", "r²SCAN": 203.35, "HSE06": 203.39, "PBEsol": 203.33}, {"member": "amorphous SiO₂ with 4.1 OH per nm²", "note": "2p3/2 of Cl in Cl2Zr, bonded to Zr; its sort is unchecked against measurements", "r²SCAN": 205.19, "HSE06": 205.24, "PBEsol": 205.17}, {"member": "hydroxylated α-Al₂O₃(0001), with 15.3 bridging OH per nm²", "note": "2p3/2 of Cl in Cl2Zr, bonded to Zr; its own record has a doubt; its sort is unchecked against measurements", "r²SCAN": 202.58, "HSE06": 202.6, "PBEsol": 202.61}, {"member": "α-cristobalite SiO₂(101) with 4.9 single silanols per nm²", "note": "2p3/2 of Cl in Cl2Zr, bonded to Zr; its sort is unchecked against measurements", "r²SCAN": 204.98, "HSE06": 205.02, "PBEsol": 204.98}], "agreement": {"margin": 0.1, "all methods": {"on_each_member's_sign": {"agree": 4, "disagree": 0}, "on_each_pair's_order": {"agree": 6, "disagree": 0}}, "HSE06 against r²SCAN": {"on_each_member's_sign": {"agree": 4, "disagree": 0}, "on_each_pair's_order": {"agree": 6, "disagree": 0}, "mean_difference": 0.0375, "mean_absolute_difference_as_percent_of_the_mean_size": 0.0, "mean_absolute_difference_in_changes_between_members_as_percent_of_their_mean_size": 1.0}, "PBEsol against r²SCAN": {"on_each_member's_sign": {"agree": 4, "disagree": 0}, "on_each_pair's_order": {"agree": 6, "disagree": 0}, "mean_difference": -0.0025, "mean_absolute_difference_as_percent_of_the_mean_size": 0.0, "mean_absolute_difference_in_changes_between_members_as_percent_of_their_mean_size": 1.8}}}, {"quantity": "shift from the substrate's own line, of a surface atom that the species has changed, in eV", "methods_and_checks": ["Plane-wave PAW DFT in VASP 6.6.1, as the difference of total energies with and without a core hole, corrected on a surface for the hole's periodic images. Each functional takes the same structure, which r²SCAN+rVV10 in our DFT code relaxed, mostly from a learned potential's proposal. Each element's binding energies are tied to one measured line, so the functionals' agreement on their size shows little, and it's their changes between members that test them. The runs have a frozen core, and on our test molecules r²SCAN's 2p shifts of Al, Si, P and S were on average 6 to 7% larger than all-electron PySCF's, by up to 0.6 eV, and some metals' were off by as large a share or more. A small shift whose initial- and final-state parts nearly cancel can be off by a larger one. A member with unlike atoms of an element gives the sort that its note names. Unless the quantity names an element, that atom can be of another element from one member to the next, as the one that binds comes first. Outside metals each face has its own zero, its vacuum level, so a change of binding energy between faces includes that of their potentials, and spectra wouldn't show it as it stands. Members can differ in their site and coverage, and their own records have the known errors."], "members": [{"member": "amorphous InGaZnO₄ with 6.9 OH per nm²", "note": "2p3/2 of surface Ga bonded to 4 O, and to Cl of the species; its sort is unchecked against measurements", "r²SCAN": 0.37, "HSE06": 0.41, "PBEsol": 0.37}, {"member": "amorphous SiO₂ with 4.1 OH per nm²", "note": "1s of surface O bonded to Si, and to Zr of the species; its sort is unchecked against measurements", "r²SCAN": -0.69, "HSE06": -0.65, "PBEsol": -0.62}, {"member": "hydroxylated α-Al₂O₃(0001), with 15.3 bridging OH per nm²", "note": "1s of surface O bonded to 2 Al, and to Zr of the species; its own record has a doubt; its sort is unchecked against measurements", "r²SCAN": -0.02, "HSE06": 0.0, "PBEsol": 0.0}, {"member": "α-cristobalite SiO₂(101) with 4.9 single silanols per nm²", "note": "1s of surface O bonded to Si, and to Zr of the species; its sort is unchecked against measurements", "r²SCAN": -0.54, "HSE06": -0.52, "PBEsol": -0.49}], "agreement": {"margin": 0.1, "all methods": {"on_each_member's_sign": {"agree": 3, "disagree": 0, "too_close_to_tell": 1}, "on_each_pair's_order": {"agree": 6, "disagree": 0}}, "HSE06 against r²SCAN": {"on_each_member's_sign": {"agree": 3, "disagree": 0, "too_close_to_tell": 1}, "on_each_pair's_order": {"agree": 6, "disagree": 0}, "mean_difference": 0.03, "mean_absolute_difference_as_percent_of_the_mean_size": 7.4, "mean_absolute_difference_in_changes_between_members_as_percent_of_their_mean_size": 2.2}, "PBEsol against r²SCAN": {"on_each_member's_sign": {"agree": 3, "disagree": 0, "too_close_to_tell": 1}, "on_each_pair's_order": {"agree": 6, "disagree": 0}, "mean_difference": 0.035, "mean_absolute_difference_as_percent_of_the_mean_size": 8.6, "mean_absolute_difference_in_changes_between_members_as_percent_of_their_mean_size": 6.5}}}]}